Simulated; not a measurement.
{"material": "amorphous SiO₂/largely crystalline HfO₂ with an oxide layer of 75% Nb and 25% Al", "family": "dipole layers between amorphous silica and largely crystalline hafnia", "design": {"dopant": "Nb", "codopant": "Al", "share": 25}, "added_cations_1e14_per_cm2": {"Al": 1.81, "Nb": 5.44}, "method": "Learned potentials made this structure. NEP89 quenched the two films, and PET-MAD relaxed them, and then, with every mass set to 25 u, melted the middle of the stack at 5000 K, held it at 3200 K for 4.5 ps, cooled it to 1400 K in 9 ps and then to 100 K, and relaxed it. r²SCAN at 500 eV (PAW, Γ point, dipole correction) then relaxed it for up to 12 steps, towards 0.12 eV/Å. Atoms tagged 0 stayed where the potentials put them, and those tagged 2 moved as one body. The undoped stacks' and crystalline oxides' values were calculated beforehand in the DFT code, with the same PAW files. A threshold shift is the vacuum step of a blank, which is the same stack with a layer of HfO₂, less this stack's.", "check_against_measurements": "This method missed its check: for six elements, differences between mean shifts were 0.32 V off, where 0.25 was allowed and predicting no change gives 0.44. That supports a large change's direction, and not its size. The other quantities are unchecked. Measured with Al alone, in other stacks: +40 mV for each 10¹⁴/cm² (Suarez-Segovia et al., IEEE Electron Device Letters), and +0.12 V for 0.56 nm of its oxide (Zheng et al., IEEE Transactions on Electron Devices, 2022). No measured shift was compared for Nb.", "limits": "There is no silicon channel, gate metal or fixed charge, and the layer was put at the interface by hand. The potentials have no explicit long-range electrostatics. PET-MAD's energies favour large dipoles more than r²SCAN's do, so it probably exaggerates differences between layers. The slab's free faces can set its gap. The melt's height is fixed by an assumed volume for each oxide, which the added thickness mostly repeats.", "note": "This is one small glass. Its step scatters from glass to glass by 0.6 to 1.2 V, depending on the layer, so only the mean of many is a prediction. A state's shares are as the DFT code divides it among the atoms, and another division would give other shares.", "zero_of_the_shifts": "The blank only adds HfO₂ to HfO₂, which should shift nothing, yet its vacuum step lies 0.26 ± 0.05 V from that of the stack with no layer, for an unknown cause. So the zero of these shifts is unsure by about that much, and those from the blank were mostly more negative than the measured ones. This layer's mean shift is negative from the blank and positive from the stack with no layer, so the calculation doesn't show which way it moves a threshold.", "threshold_shift_of_all_cells_V": {"mean": -0.023, "standard_error": 0.067, "cells": 127, "mean_from_the_stack_with_no_layer": 0.238}, "r2SCAN": {"vacuum_step_hafnia_less_silica_eV": -1.45, "slab_gap_eV": 3.194, "highest_filled_state_shares": {"O": 0.95, "Si": 0.0, "Hf": 0.05, "Nb": 0.0, "Al": 0.0}, "lowest_empty_state_shares": {"O": 0.29, "Si": 0.01, "Hf": 0.02, "Nb": 0.68, "Al": 0.0}, "threshold_shift_V": 0.027, "largest_force_left_eV_per_angstrom": 0.101, "dopants": {"Al": {"effective_coordination_number": 3.99, "oxygen_bond_angstrom": 1.764, "share_of_its_oxygens_on_Si": 0.12, "share_of_its_oxygens_on_Hf": 0.75}, "Nb": {"effective_coordination_number": 4.77, "oxygen_bond_angstrom": 1.928, "share_of_its_oxygens_on_Si": 0.3, "share_of_its_oxygens_on_Hf": 0.48}}, "Si_O_Si_bridges": 43, "oxygens_on_one_Si": 10, "O_O_bonds": 0}, "structure_from_the_learned_potentials": {"cell_angstrom": [10.5, 10.5, 29.0], "elements": "O O Si O O O O O O Si Si O Si Si Si O O O Si O O O Si O O O Si Si O O Si O O O Si O Si O O Si O O O O O Si O Si O Si Si O O Si Si Si O O O O O Si O O O O Si Si O O O O Hf Hf O Hf O O Hf O Hf O O Hf Hf O Hf O Hf O O O O O O Hf O O O O O Hf O Hf O O Hf Hf O O Hf O O O O O O O O O Hf O O O O Hf O O Hf Hf Hf O O Hf O Hf Hf O O O O O Hf O O O O O O O O O O O Nb Nb O O Al Al O O Nb O Nb O O Nb O Nb", "tags": "10000100011111010100010000011110100100011101110110011100100100010010101011121212111122212122221111112211112121212221212212112212111122222222112211111111111111111111111111", "positions_angstrom": [[5.308, 4.257, 9.958], [2.27, 1.735, 8.206], [4.449, 5.534, 6.008], [8.019, 7.15, 5.016], [8.524, 3.012, 6.24], [2.721, 4.948, 10.038], [5.318, 6.712, 5.268], [0.569, 9.319, 8.456], [6.514, 10.289, 7.506], [2.78, 0.761, 9.412], [9.773, 6.02, 11.43], [5.652, 8.408, 9.462], [8.357, 2.443, 14.174], [0.403, 0.859, 11.342], [6.81, 8.898, 8.324], [9.223, 4.649, 10.76], [5.598, 1.404, 5.643], [8.312, 9.044, 8.956], [6.651, 0.181, 5.908], [6.735, 7.722, 7.214], [9.37, 0.597, 7.66], [8.612, 1.309, 15.284], [8.494, 4.187, 7.353], [1.124, 5.967, 8.131], [9.398, 8.479, 6.707], [2.342, 7.92, 6.985], [1.857, 1.486, 6.618], [9.327, 3.213, 9.978], [3.895, 1.533, 10.299], [1.018, 1.111, 12.834], [7.345, 1.514, 11.434], [7.057, 4.287, 8.053], [9.62, 3.468, 14.239], [2.818, 5.676, 5.914], [5.484, 4.293, 8.398], [6.9, 3.226, 14.444], [4.62, 2.615, 6.141], [8.17, 0.663, 5.471], [8.886, 5.684, 6.937], [4.401, 7.817, 10.388], [8.756, 7.304, 11.262], [3.923, 3.754, 11.994], [1.88, 10.378, 6.386], [4.702, 6.374, 11.163], [8.323, 1.816, 12.701], [1.845, 6.243, 9.604], [4.791, 5.529, 7.604], [10.277, 4.969, 14.381], [4.186, 8.757, 11.722], [1.972, 9.331, 7.62], [1.638, 6.504, 6.665], [7.951, 2.347, 10.17], [9.787, 10.184, 11.372], [4.124, 4.88, 10.856], [9.27, 1.555, 6.336], [6.573, 7.714, 5.594], [0.663, 6.453, 10.694], [0.367, 1.914, 6.059], [4.869, 4.063, 5.409], [3.78, 9.77, 14.414], [4.868, 2.918, 7.742], [9.285, 6.987, 6.054], [3.149, 9.836, 8.612], [5.169, 8.155, 18.098], [9.59, 3.572, 8.381], [6.321, 9.27, 5.121], [4.315, 2.17, 11.749], [9.541, 9.507, 7.963], [1.641, 0.335, 10.457], [3.066, 2.214, 5.821], [2.955, 7.466, 9.657], [0.346, 6.641, 5.663], [5.047, 4.912, 19.746], [5.212, 9.426, 19.809], [10.207, 0.6, 20.336], [3.203, 0.867, 22.447], [6.62, 0.607, 20.289], [8.453, 9.958, 21.968], [6.456, 1.834, 18.629], [6.702, 7.554, 23.981], [9.693, 0.556, 16.783], [1.345, 6.121, 17.741], [0.864, 0.238, 18.029], [8.621, 4.642, 19.947], [10.203, 6.114, 22.458], [3.199, 4.74, 23.932], [8.456, 3.45, 23.554], [5.167, 2.538, 16.847], [4.954, 8.701, 23.552], [5.119, 0.163, 18.205], [1.454, 7.23, 22.166], [4.952, 1.985, 22.161], [4.953, 7.233, 22.163], [3.201, 9.991, 23.915], [3.224, 8.833, 19.854], [8.529, 9.731, 19.806], [0.115, 3.604, 19.913], [10.177, 2.545, 17.346], [0.669, 7.412, 15.517], [5.56, 5.423, 17.794], [10.201, 7.553, 23.981], [3.203, 6.114, 22.458], [2.43, 0.944, 20.042], [1.304, 5.218, 19.573], [3.261, 0.862, 16.259], [5.679, 8.494, 15.598], [6.702, 6.117, 22.455], [0.906, 1.954, 19.134], [10.207, 2.3, 23.975], [6.984, 8.552, 19.99], [8.453, 8.704, 23.553], [0.88, 10.348, 15.102], [8.458, 4.709, 21.975], [1.457, 1.984, 22.156], [1.448, 9.956, 21.968], [7.869, 2.96, 19.47], [6.705, 9.996, 23.924], [10.139, 8.551, 19.107], [4.958, 9.957, 21.969], [10.208, 4.742, 23.932], [1.474, 9.655, 19.807], [3.203, 2.297, 23.981], [6.818, 5.65, 20.316], [9.358, 5.285, 18.204], [4.948, 4.706, 21.976], [4.952, 3.45, 23.556], [10.266, 6.107, 20.404], [6.703, 4.743, 23.926], [2.449, 6.382, 15.703], [4.241, 9.538, 16.607], [10.018, 7.168, 17.335], [7.928, 7.306, 17.447], [8.452, 7.233, 22.164], [10.205, 0.865, 22.448], [6.703, 2.303, 23.977], [1.453, 8.7, 23.553], [6.703, 0.868, 22.45], [3.205, 7.55, 23.984], [10.202, 9.994, 23.923], [8.454, 1.984, 22.162], [8.215, 0.412, 18.155], [7.522, 3.578, 16.956], [1.456, 3.449, 23.554], [1.453, 4.705, 21.973], [1.355, 5.053, 14.653], [5.099, 3.036, 19.456], [2.303, 3.256, 18.171], [6.316, 5.868, 15.386], [9.927, 5.804, 13.032], [9.528, 5.386, 15.795], [2.97, 8.111, 16.615], [7.232, 10.411, 11.282], [9.323, 8.856, 13.604], [3.777, 6.97, 14.164], [8.343, 8.987, 12.059], [6.227, 7.098, 16.955], [10.477, 2.284, 10.643], [2.049, 2.568, 15.069], [9.25, 4.026, 16.966], [10.435, 8.881, 14.936], [3.647, 1.401, 12.993], [3.194, 5.658, 20.201], [2.283, 0.901, 14.259], [6.624, 8.441, 12.98], [3.229, 2.793, 16.601], [9.532, 9.043, 16.444], [5.906, 2.087, 11.824], [6.055, 4.099, 15.906], [3.863, 4.492, 15.906], [4.777, 8.408, 13.535]]}, "structure_after_r2SCAN": {"cell_angstrom": [10.5, 10.5, 29.0], "elements": "O O Si O O O O O O Si Si O Si Si Si O O O Si O O O Si O O O Si Si O O Si O O O Si O Si O O Si O O O O O Si O Si O Si Si O O Si Si Si O O O O O Si O O O O Si Si O O O O Hf Hf O Hf O O Hf O Hf O O Hf Hf O Hf O Hf O O O O O O Hf O O O O O Hf O Hf O O Hf Hf O O Hf O O O O O O O O O Hf O O O O Hf O O Hf Hf Hf O O Hf O Hf Hf O O O O O Hf O O O O O O O O O O O Nb Nb O O Al Al O O Nb O Nb O O Nb O Nb", "tags": "10000100011111010100010000011110100100011101110110011100100100010010101011121212111122212122221111112211112121212221212212112212111122222222112211111111111111111111111111", "positions_angstrom": [[5.304, 4.304, 9.954], [2.27, 1.735, 8.206], [4.449, 5.534, 6.008], [8.019, 7.15, 5.016], [8.524, 3.012, 6.24], [2.718, 4.977, 10.052], [5.318, 6.712, 5.268], [0.569, 9.319, 8.456], [6.514, 10.289, 7.506], [2.815, 0.772, 9.397], [9.779, 6.098, 11.347], [5.659, 8.42, 9.445], [8.496, 2.581, 14.022], [0.444, 0.916, 11.31], [6.81, 8.898, 8.324], [9.246, 4.697, 10.733], [5.598, 1.404, 5.643], [8.312, 9.044, 8.954], [6.651, 0.181, 5.908], [6.735, 7.722, 7.214], [9.37, 0.597, 7.66], [8.721, 1.481, 15.167], [8.494, 4.187, 7.353], [1.124, 5.967, 8.131], [9.398, 8.479, 6.707], [2.342, 7.92, 6.985], [1.857, 1.486, 6.618], [9.352, 3.254, 9.972], [3.954, 1.567, 10.232], [1.06, 1.188, 12.794], [7.38, 1.563, 11.367], [7.057, 4.287, 8.053], [9.788, 3.567, 14.021], [2.818, 5.676, 5.914], [5.484, 4.293, 8.398], [7.08, 3.427, 14.259], [4.62, 2.615, 6.141], [8.17, 0.663, 5.471], [8.886, 5.684, 6.937], [4.398, 7.853, 10.362], [8.741, 7.349, 11.144], [3.938, 3.78, 11.975], [1.88, 10.378, 6.386], [4.695, 6.422, 11.157], [8.395, 1.855, 12.6], [1.86, 6.269, 9.584], [4.791, 5.529, 7.604], [10.416, 5.072, 14.224], [4.19, 8.838, 11.652], [1.972, 9.331, 7.62], [1.638, 6.504, 6.665], [7.969, 2.4, 10.107], [9.82, 10.253, 11.278], [4.126, 4.927, 10.859], [9.27, 1.555, 6.336], [6.573, 7.714, 5.594], [0.672, 6.539, 10.639], [0.367, 1.914, 6.059], [4.869, 4.063, 5.409], [3.795, 9.85, 14.325], [4.868, 2.918, 7.742], [9.285, 6.987, 6.054], [3.149, 9.836, 8.612], [5.397, 8.332, 17.932], [9.59, 3.572, 8.381], [6.321, 9.27, 5.121], [4.369, 2.22, 11.669], [9.541, 9.507, 7.963], [1.694, 0.369, 10.458], [3.066, 2.214, 5.821], [2.966, 7.485, 9.621], [0.346, 6.641, 5.663], [5.302, 5.094, 19.545], [5.484, 9.648, 19.618], [10.449, 0.797, 20.136], [3.472, 1.084, 22.234], [6.869, 0.819, 20.081], [8.722, 10.175, 21.756], [6.705, 2.018, 18.385], [6.97, 7.77, 23.769], [9.9, 0.694, 16.573], [1.522, 6.235, 17.56], [1.061, 0.402, 17.832], [8.865, 4.786, 19.756], [10.471, 6.331, 22.246], [3.468, 4.957, 23.719], [8.725, 3.666, 23.342], [5.333, 2.697, 16.607], [5.223, 8.918, 23.34], [5.388, 0.345, 17.991], [1.723, 7.447, 21.953], [5.22, 2.202, 21.949], [5.222, 7.449, 21.951], [3.47, 10.208, 23.702], [3.488, 9.074, 19.637], [8.775, 9.934, 19.613], [0.34, 3.768, 19.754], [10.368, 2.704, 17.155], [0.817, 7.571, 15.391], [5.751, 5.595, 17.578], [10.47, 7.769, 23.768], [3.472, 6.33, 22.246], [2.649, 1.154, 19.799], [1.582, 5.348, 19.41], [3.404, 1.009, 16.14], [5.812, 8.682, 15.419], [6.971, 6.334, 22.243], [1.094, 2.135, 18.911], [10.476, 2.517, 23.762], [7.235, 8.752, 19.801], [8.722, 8.921, 23.341], [0.942, 10.467, 15.015], [8.727, 4.926, 21.763], [1.726, 2.201, 21.944], [1.717, 10.173, 21.755], [8.139, 3.109, 19.244], [6.974, 10.213, 23.712], [10.365, 8.733, 18.929], [5.227, 10.174, 21.756], [10.476, 4.959, 23.72], [1.724, 9.856, 19.603], [3.472, 2.514, 23.769], [7.071, 5.822, 20.103], [9.515, 5.448, 18.014], [5.217, 4.923, 21.763], [5.221, 3.666, 23.344], [10.542, 6.282, 20.179], [6.972, 4.96, 23.714], [2.563, 6.496, 15.594], [4.383, 9.676, 16.481], [10.193, 7.331, 17.22], [8.1, 7.434, 17.274], [8.72, 7.45, 21.952], [10.474, 1.082, 22.236], [6.972, 2.52, 23.765], [1.722, 8.917, 23.34], [6.972, 1.084, 22.237], [3.474, 7.767, 23.772], [10.471, 10.211, 23.711], [8.723, 2.201, 21.949], [8.436, 0.578, 17.961], [7.669, 3.72, 16.777], [1.724, 3.666, 23.342], [1.722, 4.922, 21.761], [1.495, 5.194, 14.476], [5.36, 3.226, 19.226], [2.506, 3.477, 18.022], [6.475, 6.042, 15.185], [9.988, 5.951, 12.938], [9.675, 5.485, 15.624], [3.164, 8.199, 16.514], [7.256, 10.47, 11.186], [9.378, 8.924, 13.483], [3.916, 7.06, 14.058], [8.383, 9.041, 11.949], [6.405, 7.274, 16.758], [10.516, 2.339, 10.62], [2.212, 2.714, 14.936], [9.404, 4.163, 16.809], [10.507, 8.985, 14.792], [3.719, 1.414, 12.896], [3.463, 5.858, 20.001], [2.381, 1.002, 14.181], [6.685, 8.51, 12.846], [3.405, 2.96, 16.443], [9.631, 9.174, 16.301], [5.956, 2.156, 11.783], [6.218, 4.282, 15.716], [4.003, 4.654, 15.743], [4.853, 8.516, 13.447]]}, "run_times": ["melt and quench of 2 cells with the learned potential PET-MAD, 64 runs (170 atoms): 2,141 to 6,332 s each on 4 vCPUs (AMD EPYC, Intel Xeon).", "r²SCAN relaxation, 128 runs (170 atoms): 119 to 1,205 s each on 16 vCPUs (AMD EPYC, Intel Xeon).", "HSE06 single point, 4 runs (170 atoms): 407 to 812 s each on 16 vCPUs (AMD EPYC)."]}